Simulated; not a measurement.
{"formula": "Ag", "space_group": "Fm-3m", "property": "surface energy and work function", "of": {"face": "(1 1 1)", "termination": "Ag, with Ag at 2.37 Å beneath it as cut"}, "method": {"name": "r²SCAN on a slab", "program": "dft", "known_error": "In our r²SCAN tests, work functions were 0.2 eV too low on average and up to 0.7 (37 faces of 16 crystals), and five elements' mean surface energies within 21% of measurement; compounds' are untested."}, "notes": ["The surface stress is rough: in our test on one face of a metal, it went from 0.8 to 1.9 N/m with the mesh and the thickness.", "The cut breaks 41.1 Ag–Ag (2.90 Å) bonds per nm², for the two new faces together.", "The slab is bare and stoichiometric. A learned potential (PET-OMat) chose its cut and starting positions, from which r²SCAN relaxed it. A reconstruction may have been missed, and no other thickness was tried."], "values": {"surface_energy_J_per_m2": 0.91, "work_function_eV": 4.41, "tensile_surface_stress_averaged_over_directions_N_per_m": 1.2, "outer_atoms_move_out_from_slab_middle_A": {"Ag": -0.01}}, "measured": ["The measured work function is 4.27 eV, by ultraviolet photoelectron spectroscopy, on a polycrystalline foil (Wei et al., arXiv:1105.2853, 2011).", "The measured work function is 4.38 eV, on the (100) face, from the secondary-electron cut-off, on a single crystal (Krajňák et al., arXiv:2312.08233, 2023).", "The measured work function is 4.1 ± 0.15 eV, on the (110) face (quoted by Patra et al., arXiv:1702.08515, 2017).", "The measured work function is 4.48 eV, on the (111) face, from the secondary-electron cut-off, on a single crystal (Krajňák et al., arXiv:2312.08233, 2023).", "A measured value depends on the face, and on how clean and flat the surface was.", "Measured on Ag (Fm-3m): mean surface energy 1.14 J/m² (crystal-vapor).", "Measured on Ag (Fm-3m): mean surface energy 1.14 J/m².", "Measured: work function 4.5 eV (single crystal, (111) face, 298 K, UPS secondary electron cutoff).", "Measured: work function 4.6 eV (single crystal, (111) face, UPS secondary electron cutoff).", "Measured: work function 4.6 eV (fcc, (111) face, 300 K, UPS secondary electron cutoff)."], "structure": {"cell": {"a": 4.105}, "sites": [["Ag", "4a", 0, 0, 0]], "relaxed_in": "r²SCAN", "starting_structure": "a measured one from the Crystallography Open Database", "slab": {"atoms": 7, "thickness_A": 16.6, "surface_cell": {"a": 2.9, "b": 2.9, "gamma": 120.0}}}, "ground_state": {"method": "r²SCAN", "program": "dft", "energy_above_hull_meV_per_atom": 0, "magnetic_order": "none"}, "run_times": {"this_property": ["The learned potential PET-OMat, screening and relaxations of candidate slabs, 3 runs (at most 112 atoms): from 15 s (1 face) to 35 s (7 faces) on 16 vCPUs (AMD EPYC), summing to 77 s.", "r²SCAN relaxation in a fixed cell, 2 runs (169 k-points, cell with vacuum): 13 s (7 atoms, 2 steps) and 52 s (8 atoms, 3 steps) on 4 vCPUs (Intel Xeon).", "r²SCAN relaxation in a fixed cell, 2 runs (cell with vacuum, 3 steps): 34 s (11 atoms, 117 k-points) and 2.4 min (22 atoms, 65 k-points) on 16 vCPUs (Intel Xeon).", "r²SCAN single point, 6 runs: from 8 s (7 atoms, 361 k-points, cell with vacuum) to 71 s (11 atoms, 266 k-points, cell with vacuum) on 4 vCPUs (Intel Xeon), summing to 2.9 min.", "r²SCAN single point, 2 runs: 15 s (2 atoms, 5,985 k-points) and 55 s (22 atoms, 133 k-points, cell with vacuum) on 16 vCPUs.", "Together these used 1.7 vCPU-hours.", "These runs were for 4 cuts of its faces together."]}}